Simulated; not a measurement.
{"formula": "Sr2Rh3IrSb4", "space_group": "P-4m2", "property": "orbital make-up of the electronic states", "method": {"name": "r²SCAN, with Löwdin's projections of the states", "program": "our DFT code", "known_error": "In our tests on 61 crystals, our DFT code and VASP agreed within 0.05 eV on a centre and 1 point on a share nine times in ten, but another choice of orbitals often changes a share by 10 to 60% of itself, and typically moves a centre by 0.1 eV, or by 0.3 for an early metal's d and 0.7 for a metal's p."}, "notes": ["Our DFT code projects the states on free atoms' orbitals, made orthogonal by Löwdin's method, and our own script averages over energy, so counts and shares are approximate.", "A shell's centre is the mean energy of the middle 80% of its filled states, over all its element's atoms, and its marks are the means around their 10% and 90% points. Its count includes its share of the bonds, so a formally empty shell has one too.", "Energies are from the Fermi level, and states are counted down to −12 eV, or −17 for Sb 5s and Sb 5p. A shell may have gaps between its marks, so its centre is a mean and needn't be a level. Weight in a distant band can pull a mark far out, and the centre too.", "Densities of states are of both spins, and are converged to about 5%, except beside narrow peaks and in dips. Those at the Fermi level are averaged over about 0.1 eV, so beside a steep edge they take in its tail.", "The rest of the states lies in shells that aren't named, such as most elements' outer s, or in no orbital, as between the atoms. Most metals' empty p shells aren't projected on, so their neighbours' counts and shares take in part of that weight.", "The empty d shell of Sr is projected on for the shares, and not for the counts.", "The d shell of Sr is wide enough to take in part of the neighbours' states, so its weight at the Fermi level can be too high.", "These states are calculated without spin–orbit coupling, which would split Ir 5d and Sb 5p.", "The remaining notes are on the crystal's structure and ground state.", "The magnetic orders were compared without spin–orbit coupling, which is strong on Rh, and can change which is lowest."], "caution": "The crystal's structure or ground state is in some doubt; see the notes after the results.", "values": {"filled_shells": {"Rh 4d": {"electrons_per_atom": 8.6, "centre_eV": -2.64, "lower_mark_eV": -4.7, "upper_mark_eV": -1.1}, "Ir 5d": {"electrons_per_atom": 8.3, "centre_eV": -2.83, "lower_mark_eV": -4.8, "upper_mark_eV": -1.2}, "Sb 5s": {"electrons_per_atom": 1.6, "centre_eV": -10.2, "lower_mark_eV": -11.5, "upper_mark_eV": -5.2}, "Sb 5p": {"electrons_per_atom": 3.5, "centre_eV": -3.87, "lower_mark_eV": -5.8, "upper_mark_eV": -0.8}}, "states_at_the_fermi_level_per_eV_per_atom": 0.46, "mean_states_per_eV_per_atom_in_ranges_from_the_fermi_level": {"−1.5 to 0 eV": 0.58, "−0.3 to 0 eV": 0.47, "0 to 0.3 eV": 0.58, "0 to 1.5 eV": 0.44}, "shares_at_the_fermi_level_percent": {"Rh 4d": 33, "Sb 5p": 27, "Ir 5d": 15, "Sr 4d": 14, "Sb 5s": 4, "the rest": 7}, "states_at_the_fermi_level_per_eV_per_atom_of_its_element": {"Sr 4d": 0.33, "Rh 4d": 0.51, "Ir 5d": 0.69, "Sb 5s": 0.044, "Sb 5p": 0.32}}, "structure": {"cell": {"a": 4.559, "c": 10.622}, "sites": [["Sr", "2g", 0, 0.5, 0.249], ["Rh", "1a", 0, 0, 0], ["Rh", "2g", 0, 0.5, 0.623], ["Ir", "1b", 0.5, 0.5, 0], ["Sb", "1c", 0.5, 0.5, 0.5], ["Sb", "1d", 0, 0, 0.5], ["Sb", "2g", 0, 0.5, 0.8708]], "relaxed_in": "r²SCAN", "starting_structure": "a calculated one from the Alexandria database"}, "ground_state": {"method": "r²SCAN", "program": "our DFT code", "energy_above_hull_meV_per_atom": 12, "magnetic_order": "antiferromagnetic", "kind_of_order_is_decided_in_this_method": false}, "notes_on_the_results": {"notes": ["Within 1.5 eV of the Fermi level the density of states, per eV and atom and averaged over about 0.1 eV, is highest (0.72) at −1.45 eV. Within 1.5 eV of the Fermi level it is lowest (0.26) at +1.20 eV.", "The remaining notes are on the crystal's structure and ground state.", "The magnetic order is undecided, since the lowest states are too close to rank with confidence. DFT often gives a metal weak moments that the real one lacks, so this one's may not be real."]}, "run_times": {"this_property": ["Our DFT code, r²SCAN single point with density of states, 2 runs (20 atoms, 192 k-points, 900-point k-mesh for the density of states, spin-polarised): 2.7 to 3.0 min each on 16 vCPUs (AMD EPYC).", "Of these, the runs added for the analysis of the shells (methods run: r²SCAN) used 43 vCPU-minutes.", "Of these, the runs added for the analysis of the Fermi level (methods run: r²SCAN) used 48 vCPU-minutes.", "A calculation may also rest on runs that weren't added for it."]}}